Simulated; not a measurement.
{"formula": "Nb2VTe4", "space_group": "C2/m", "property": "Bader charges", "method": {"name": "r²SCAN, with Bader's analysis of the density", "program": "our DFT code", "known_error": "In our tests on over 100 crystals, our DFT code's and VASP's mean charges of an element differed by 0.01 e in the median, and by about 0.3 e at most, in perchlorates, where our DFT code's match a calculation with all the electrons."}, "notes": ["Sites are numbered by element in the order of the structure's list, and are given only where an element's atoms differ by 0.05 e or more.", "A Bader charge is not an oxidation state: in a salt it's usually smaller, and in an alloy it also counts how the atoms share the space.", "Our own script averages the atoms' charges, and gives any maximum of the density on a bond between two like atoms of a non-metal or metalloid to those atoms.", "Electrons between the atoms, as in an electride, count as an atom's unless the density has a maximum there.", "The values leave out spin–orbit coupling.", "The remaining notes are on the crystal's structure and ground state.", "A non-collinear magnetic order, of which none was calculated, may be lower.", "r²SCAN can give a metal moments that are too large, or that the real one lacks, and can choose the wrong order."], "caution": "The crystal's structure or ground state is in some doubt; see the notes after the results.", "structure": {"cell": {"a": 14.824, "b": 3.77, "c": 6.81, "beta": 116.12}, "sites": [["Nb", "4i", 0.255, 0, 0.3259], ["V", "2a", 0, 0, 0], ["Te", "4i", 0.1007, 0, 0.4477], ["Te", "4i", 0.3608, 0, 0.0222]], "relaxed_in": "r²SCAN", "starting_structure": "a calculated one from the Alexandria database"}, "values": {"mean_charges_e": {"Nb": 1.07, "V": 1.09, "Te": -0.81}, "charges_of_unlike_sites_e": {"Te1": -0.75, "Te2": -0.86}, "mean_basin_volumes_Å3": {"Nb": 16.2, "V": 12.8, "Te": 31.4}}, "ground_state": {"method": "r²SCAN", "program": "our DFT code", "energy_above_hull_meV_per_atom": 9, "magnetic_order": "antiferromagnetic"}, "notes_on_the_results": {"notes": ["The remaining notes are on the crystal's structure and ground state.", "In its magnetic order, a distortion shifts atoms by up to 0.02 Å, which is averaged out in the structure that is given."]}, "run_times": {"this_property": ["Our DFT code, r²SCAN single point with Bader charges (14 atoms, 320 k-points, spin-polarised): 1.8 min on 16 vCPUs (AMD EPYC)."]}}